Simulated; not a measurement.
{"series": "Capture at the (+1/0) level of interstitials in cubic BN", "what_changes": "the atom that is put in", "about": "These values are gathered from the members' own records, and the series may have further members that aren't given here. A pair of members is compared in the methods that have both. The methods disagree on it if two put it in opposite orders, each by more than any stated margin, and it's otherwise too close to tell if one is within that margin. Signs are counted likewise. A percentage is null where the mean size is within the margin. Agreement between methods doesn't show that they're right.", "quantities": [{"quantity": "the level above the valence band, in eV", "methods_and_checks": ["DFT, in supercells of 120 to 224 sites, with the screened hybrid HSE06, r²SCAN with 1/ε∞ of exact exchange (DD-r²SCAN), the middle-range hybrid HISS and plain r²SCAN. Each has its own band edges and its own curves, along the line between the two charges' minima. A small v is a vacancy. HSE06's levels passed their lab check, missing 55 measured ones, mostly in Si, Ge and GaN, by 0.13 eV on average (10% of the gap), while HISS's and r²SCAN's failed it. HSE06's differences within a host missed by 0.14 eV, nearly their own mean size, its only three in oxides were about 0.4 eV too shallow, and no gate oxide or silicon nitride was checked."], "members": [{"member": "H_i", "HSE06": 3.92, "DD-r²SCAN": 4.3, "HISS": 4.45, "r²SCAN": 3.24}, {"member": "N_i", "HSE06": 1.76, "DD-r²SCAN": 2.3, "HISS": 2.19, "r²SCAN": 1.32}], "agreement": {"margin": 0.03, "all methods": {"on_each_member's_sign": {"agree": 2, "disagree": 0}, "on_each_pair's_order": {"agree": 1, "disagree": 0}}, "DD-r²SCAN against HSE06": {"on_each_member's_sign": {"agree": 2, "disagree": 0}, "on_each_pair's_order": {"agree": 1, "disagree": 0}, "mean_difference": 0.46, "mean_absolute_difference_as_percent_of_the_mean_size": 16.2, "mean_absolute_difference_in_changes_between_members_as_percent_of_their_mean_size": 7.4}, "HISS against HSE06": {"on_each_member's_sign": {"agree": 2, "disagree": 0}, "on_each_pair's_order": {"agree": 1, "disagree": 0}, "mean_difference": 0.48, "mean_absolute_difference_as_percent_of_the_mean_size": 16.9, "mean_absolute_difference_in_changes_between_members_as_percent_of_their_mean_size": 4.6}, "r²SCAN against HSE06": {"on_each_member's_sign": {"agree": 2, "disagree": 0}, "on_each_pair's_order": {"agree": 1, "disagree": 0}, "mean_difference": -0.56, "mean_absolute_difference_as_percent_of_the_mean_size": 19.7, "mean_absolute_difference_in_changes_between_members_as_percent_of_their_mean_size": 11.1}}}, {"quantity": "the mean of the two charges' relaxation energies, in eV", "methods_and_checks": ["DFT, in supercells of 120 to 224 sites, with the screened hybrid HSE06, r²SCAN with 1/ε∞ of exact exchange (DD-r²SCAN), the middle-range hybrid HISS and plain r²SCAN. Each has its own band edges and its own curves, along the line between the two charges' minima. A small v is a vacancy. These missed their lab check: 20 in HSE06, mostly in GaN, were too large by 0.17 eV on average (53% of their mean), as an offset and not a factor, though changes within a host were good to 28%."], "members": [{"member": "H_i", "HSE06": 0.87, "DD-r²SCAN": 0.94, "HISS": 0.99, "r²SCAN": 0.83}, {"member": "N_i", "HSE06": 0.68, "DD-r²SCAN": 0.67, "HISS": 0.69, "r²SCAN": 0.64}], "agreement": {"margin": 0.03, "all methods": {"on_each_member's_sign": {"agree": 2, "disagree": 0}, "on_each_pair's_order": {"agree": 1, "disagree": 0}}, "DD-r²SCAN against HSE06": {"on_each_member's_sign": {"agree": 2, "disagree": 0}, "on_each_pair's_order": {"agree": 1, "disagree": 0}, "mean_difference": 0.03, "mean_absolute_difference_as_percent_of_the_mean_size": 5.2, "mean_absolute_difference_in_changes_between_members_as_percent_of_their_mean_size": 42.1}, "HISS against HSE06": {"on_each_member's_sign": {"agree": 2, "disagree": 0}, "on_each_pair's_order": {"agree": 1, "disagree": 0}, "mean_difference": 0.065, "mean_absolute_difference_as_percent_of_the_mean_size": 8.4, "mean_absolute_difference_in_changes_between_members_as_percent_of_their_mean_size": 57.9}, "r²SCAN against HSE06": {"on_each_member's_sign": {"agree": 2, "disagree": 0}, "on_each_pair's_order": {"agree": 1, "disagree": 0}, "mean_difference": -0.04, "mean_absolute_difference_as_percent_of_the_mean_size": 5.2, "mean_absolute_difference_in_changes_between_members_as_percent_of_their_mean_size": 0.0}}}]}